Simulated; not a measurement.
{"title": "H* + H* → H₂(g), at two top atoms that face each other across a trough (Ga–H and P–H) on GaP(110)", "sort": "recombinative desorption", "process": "epitaxy on GaP from the vapour, or its doping, pretreatment or contamination", "equation": "H* + H* → H₂(g)", "surface": "GaP(110): unreconstructed, and the face of cleavage rather than the usual one of growth. It is clean but for the reacting site. The site is two top atoms that face each other across a trough (Ga and P), which each bear H. In the equation, * marks a group on the surface.", "series": [{"series": "recombinative desorption, as the crystal changes (reaction: H* + H* → H₂(g); face: (110); cover of the other sites: none; site: two top atoms that face each other across a trough)", "what_changes": "the crystal", "here": "GaP, at two top atoms that face each other across a trough (Ga–H and P–H)"}, {"series": "recombinative desorption, as the site changes (reaction: H* + H* → H₂(g); crystal: GaP; face: (110); cover of the other sites: none)", "what_changes": "the site", "here": "at two top atoms that face each other across a trough (Ga–H and P–H)"}, {"series": "recombinative desorption, as the reaction changes (crystal: GaP; face: (110); cover of the other sites: none; site: two top atoms that face each other across a trough)", "what_changes": "the reaction", "here": "H* + H* → H₂(g), at two top atoms that face each other across a trough (Ga–H and P–H)"}], "method": {"slab": "The slab has 5 atomic layers, and was built at the bulk's r²SCAN+rVV10 lattice constants. Its lowest layer is held, as is the underside's ending of H. The top's reconstruction and cover were chosen, and weren't tested against others. For this record DFT relaxed all but the 24 held atoms of the slab's 74 (Ga₃₀P₃₀H₁₄), in a periodic cell of 11.53 by 10.87 Å at 90° (1.25 nm²) that is 22.5 Å high. Any DFT that went into making the slab beforehand, as for its lattice constants, was done in our DFT code, another plane-wave PAW code.", "dft": "Plane-wave PAW DFT in VASP 6.6.1, with a cutoff of 500 eV, a 2×2 mesh of k-points shifted from Γ by 0.5 and 0.5 of a step, Gaussian smearing of 0.02 eV and a dipole correction. Each gas is one molecule in a box, at the same cutoff. The PAW datasets are VASP's Ga_d, H_GW and P_h, whose projectors are applied in real space on slabs. Structures were converged on r²SCAN+rVV10's own forces, to 0.03 eV/Å unless a doubt says otherwise, by our optimiser, in which a learned potential only chooses the next point. Each energy is then a single point from a fresh start, with its total moment held at a whole number. Where a closed shell on a slab had orbitals that polarise easily, or a narrow gap, a start with opposed moments was tried too, and a triplet if that won, if the gap was narrow or, in r²SCAN+rVV10, if one atom had filled and empty levels close together. A molecule with a small gap was tried at other total moments. Other methods began from r²SCAN+rVV10's moments, and on a slab kept an open shell's total. The lowest state is given, and that search can miss a lower one. The values in HSE06-D3(BJ), rev-vdW-DF2 and RPBE are such single points on r²SCAN+rVV10's structures, and not those methods' own minima or saddles. RPBE has no dispersion term, so can put a state that dispersion binds, as it does a large adsorbed molecule, far too high. Short launches in RPBE start each run, seed its spins, and print the charges of r²SCAN+rVV10's orbitals, which they then hold still. Their energies and forces, of which VASP can warn, aren't used.", "search": "Paths were searched with the potential PET-MAD (PET-MAD-S 1.6, learned from r²SCAN without spin), with D3(BJ) added. From 1 choice of reacting atoms it relaxed 95 poses with the bonds half made, tried to climb from 1 of them to saddles, and drove the bonds from 10 other starts, and found 11 paths, repeats included. One of the lowest paths was then tried in DFT. Each saddle has a negative curvature in DFT, and was followed down on both sides. A lower path, or another reaction altogether, may exist.", "zero_point_terms": "They are harmonic, from the vibrations of 10 atoms at and around the reacting bonds, with all the others held. Each is for r²SCAN+rVV10's own states, and needn't suit a method whose value is between others. DFT's are from central differences of 0.03 Å, which soften the turning of an X–H, so that a free H₂'s or HF's reads up to about 200i cm⁻¹. "}, "known_errors": ["This sort of step missed our check against measurements. Against 6 measured barriers to the desorption of H₂ from Si, Ge and diamond, and of HCl and HBr from Ge, with zero-point terms added and the lowest of our mechanisms for each, r²SCAN+rVV10 was off by 0.33 eV on average (15% of their mean size), and too high in 4. On the same structures the error was 0.34 eV (15%) in HSE06-D3(BJ), 0.43 eV (19%) in rev-vdW-DF2, 0.49 eV (21%) in RPBE. Of 8 differences over 0.3 eV between those cases, r²SCAN+rVV10 had the right sign in 8, and was off by 0.63 eV (39%) on average. Most of the references rest on desorption peaks with an assumed prefactor, and are uncertain by about 15%. The largest misses, on diamond, are each for one mechanism. These checks, and any counts of repeated searches, are from calculations in our DFT code, another code. On our DFT code's structures for 81 cases, VASP's barriers and energies differed from that code's by a mean 0.016 eV in r²SCAN+rVV10 (1.4% of their mean size), by 0.009 eV or less in HSE06-D3(BJ) and RPBE (under 1%), and by 0.031 eV in rev-vdW-DF2 (3%). In the 38 quickest of 64 cases that were repeated whole, r²SCAN+rVV10's values differed by a median 0.013 eV (1%). But three of those searches ended with another path or site, and had values up to fourfold, or 1.5 eV, apart.", "In 94 random steps of this kind, a second search with two to four times the tries found a path more than 0.1 eV lower, or one with no barrier, in 6, where barriers averaged 1.0 eV. Six slower ones hadn't ended, and neither search can find a mechanism that wasn't among its routes.", "In our DFT code, a finer k-mesh moved barriers and reaction energies by under 0.01 eV on average (under 1%), and by 0.17 eV at most.", "Energies are electronic ones, extrapolated to no smearing, with no zero-point, thermal or entropy terms and no spin–orbit coupling. They hold for this slab and coverage, and the slab's size wasn't varied for this case."], "doubts": ["Some of these results are doubtful; see the notes after them."], "reacting_bonds": {"site_and_mechanism": "the two groups join and leave", "bonds_to_form": ["H73–H74"], "bonds_to_break": ["Ga5–H73", "P8–H74"]}, "outcome": "One saddle was found on the path.", "values": [{"quantity": "barrier", "definition": "The energy of the saddle less that of the surface before the step.", "eV": {"r²SCAN+rVV10": 0.77, "HSE06-D3(BJ)": 0.85, "rev-vdW-DF2": 0.68, "RPBE": 0.7}, "agreement": "The slab's 3 methods with dispersion span 0.17 eV, or 22% of r²SCAN+rVV10's value.", "zero_point_term_to_add_eV": {"r²SCAN+rVV10": -0.12}}, {"quantity": "reverse barrier", "definition": "The energy of the saddle less that of the path's end.", "eV": {"r²SCAN+rVV10": 0.75, "HSE06-D3(BJ)": 0.83, "rev-vdW-DF2": 0.72, "RPBE": 0.81}, "agreement": "The slab's 3 methods with dispersion span 0.11 eV, or 15% of r²SCAN+rVV10's value.", "zero_point_term_to_add_eV": {"r²SCAN+rVV10": -0.01}}, {"quantity": "reaction energy", "definition": "The energy of the products apart less that of the surface before the step. It's negative where the step releases energy. The surface after is the lowest of 2 relaxed forms.", "eV": {"r²SCAN+rVV10": 0.11, "HSE06-D3(BJ)": 0.14, "rev-vdW-DF2": 0.04, "RPBE": -0.16}, "agreement": "The slab's 3 methods with dispersion agree on the sign, and span 0.10 eV, or 91% of r²SCAN+rVV10's value. RPBE, without dispersion, has the opposite sign to r²SCAN+rVV10.", "zero_point_term_to_add_eV": {"r²SCAN+rVV10": -0.13}}, {"quantity": "reaction energy before anything leaves", "definition": "The energy of the path's end less that of the surface before the step.", "eV": {"r²SCAN+rVV10": 0.02, "HSE06-D3(BJ)": 0.02, "rev-vdW-DF2": -0.04, "RPBE": -0.11}, "agreement": "The slab's 3 methods with dispersion lie on both sides of zero, and span 0.06 eV.", "zero_point_term_to_add_eV": {"r²SCAN+rVV10": -0.1}}, {"quantity": "desorption energy of what leaves", "definition": "The energy of the products apart less that of the path's end. It includes the surface's relaxation afterwards, and no barrier to it was searched for.", "eV": {"r²SCAN+rVV10": 0.09, "HSE06-D3(BJ)": 0.12, "rev-vdW-DF2": 0.08, "RPBE": -0.05}, "agreement": "The slab's 3 methods with dispersion agree on the sign, and span 0.04 eV. RPBE, without dispersion, has the opposite sign to r²SCAN+rVV10.", "zero_point_term_to_add_eV": {"r²SCAN+rVV10": -0.03}}], "rate_constants": {"about": "log₁₀ of rates in s⁻¹ over one saddle at one site, by harmonic transition-state theory. Each takes its method's energies, and r²SCAN+rVV10's quantum vibrations of the atoms that the zero-point terms cover, with those under 50 cm⁻¹ raised to that. The spread is that of the methods with dispersion. It isn't the whole error, since tunnelling, other paths, anharmonic motion and the other atoms' entropy are left out. None is given where a barrier is too low for the theory, or from a molecule that the method binds by under 3kT. They haven't been checked against measurements, and aren't rates of growth or etching.", "tables": [{"of": "From the surface before the step over the saddle.", "rates": [{"celsius": 400, "log10_per_second": {"r²SCAN+rVV10": 7.9, "HSE06-D3(BJ)": 7.3, "rev-vdW-DF2": 8.6, "RPBE": 8.4}, "spread_in_decades": 1.3}, {"celsius": 550, "log10_per_second": {"r²SCAN+rVV10": 8.9, "HSE06-D3(BJ)": 8.4, "rev-vdW-DF2": 9.4, "RPBE": 9.3}, "spread_in_decades": 1.0}, {"celsius": 700, "log10_per_second": {"r²SCAN+rVV10": 9.5, "HSE06-D3(BJ)": 9.1, "rev-vdW-DF2": 10.0, "RPBE": 9.9}, "spread_in_decades": 0.9}]}]}, "notes": ["HSE06-D3(BJ)'s exact exchange is on VASP's coarser grid (PRECFOCK = Fast). "], "states": {"about": "All of these are r²SCAN+rVV10's, unless a key names another method. An atom's number is its place in the cell, and a bonded neighbour is any atom within about 1.3 times the sum of the covalent radii, which at a saddle can be a mere contact. Energies count from the surface before the step, with any arriving gas far away. An imaginary wavenumber is from DFT's curvature along a direction that the optimiser's model gave, so its size is roughly a lower limit. Stiff vibrations are the harmonic ones above 1300 cm⁻¹, of the atoms around the reacting bonds alone. A slab's gap and edges are those of the whole thin slab at its k-points, surface states and underside included, so they aren't the material's own. Those points omit Γ, so they can overstate even the slab's gap, and serve only to compare states. Where a molecule has no bound empty level, its LUMO is a state of its box. The dipole is the whole cell's, and is positive where its positive end is on top. Bader's charges are from VASP's smooth valence density, in basins that critic2 found, and in tests lay up to 0.23 e from those of our DFT code (about 6% of Si's, and 10% of H's). ", "in_order": [{"state": "the surface before the step", "is": "a minimum", "energy_eV": 0.0, "lengths_Å": {"H73–H74": 3.01, "Ga5–H73": 1.56, "P8–H74": 1.41}, "stiff_vibrations_per_cm": [1897, 2411], "bonded_neighbours_Å": {"Ga5": "H73 1.56, P3 2.38, P2 2.38, P17 2.40", "P8": "H74 1.41, Ga11 2.36, Ga10 2.36, Ga20 2.42", "H73": "Ga5 1.56", "H74": "P8 1.41"}, "bader_charges_e": {"Ga5": 0.9, "P8": -0.17, "H73": -0.36, "H74": -0.4}, "gap_eV": {"r²SCAN+rVV10": 1.78, "HSE06-D3(BJ)": 2.26}, "band_edges_from_the_vacuum_eV": {"r²SCAN+rVV10": {"highest_filled": -5.67, "lowest_empty": -3.88}, "HSE06-D3(BJ)": {"highest_filled": -5.91, "lowest_empty": -3.64}}, "dipole_e_Å": -0.22}, {"state": "the path's start", "is": "a minimum", "energy_eV": 0.0, "lengths_Å": {"H73–H74": 3.0, "Ga5–H73": 1.56, "P8–H74": 1.41}}, {"state": "the saddle", "is": "a saddle", "energy_eV": 0.77, "lengths_Å": {"H73–H74": 1.14, "Ga5–H73": 1.77, "P8–H74": 1.68}, "angles_deg": {"Ga5–H73–H74": 139, "P8–H74–H73": 162}, "imaginary_wavenumber_per_cm": 1110, "stiff_vibrations_per_cm": [1372], "bonded_neighbours_Å": {"Ga5": "H73 1.77, P17 2.34, P2 2.36, P3 2.41", "P8": "H74 1.68, Ga11 2.33, Ga10 2.39, Ga20 2.40", "H73": "Ga5 1.77", "H74": "P8 1.68"}, "bader_charges_e": {"Ga5": 0.87, "P8": -0.68, "H73": -0.3, "H74": 0.09}, "gap_eV": {"r²SCAN+rVV10": 1.79, "HSE06-D3(BJ)": 2.27}, "dipole_e_Å": -0.2}, {"state": "the path's end", "is": "a minimum", "energy_eV": 0.02, "lengths_Å": {"H73–H74": 0.75, "Ga5–H73": 2.58, "P8–H74": 3.31}, "stiff_vibrations_per_cm": [4260], "bonded_neighbours_Å": {"Ga5": "P2 2.32, P3 2.32, P17 2.32", "P8": "Ga10 2.31, Ga11 2.31, Ga20 2.38", "H73": "H74 0.75", "H74": "H73 0.75"}, "bader_charges_e": {"Ga5": 0.82, "P8": -0.78, "H73": -0.01, "H74": 0.01}, "gap_eV": {"r²SCAN+rVV10": 1.9, "HSE06-D3(BJ)": 2.36}, "dipole_e_Å": -0.19}, {"state": "the surface after the step", "is": "a minimum", "bonded_neighbours_Å": {"Ga5": "P2 2.31, P3 2.31, P17 2.32", "P8": "Ga11 2.31, Ga10 2.31, Ga20 2.37"}, "bader_charges_e": {"Ga5": 0.8, "P8": -0.77}, "gap_eV": {"r²SCAN+rVV10": 1.87, "HSE06-D3(BJ)": 2.34}, "band_edges_from_the_vacuum_eV": {"r²SCAN+rVV10": {"highest_filled": -5.8, "lowest_empty": -3.93}, "HSE06-D3(BJ)": {"highest_filled": -6.04, "lowest_empty": -3.7}}, "dipole_e_Å": -0.25}, {"state": "the leaving gas", "is": "a molecule of H₂", "lengths_Å": {"H73–H74": 0.74}, "stiff_vibrations_per_cm": [4376], "bonded_neighbours_Å": {"H73": "H74 0.74", "H74": "H73 0.74"}, "bader_charges_e": {"H73": 0.03, "H74": -0.03}, "homo_lumo_gap_eV": {"r²SCAN+rVV10": 10.86, "HSE06-D3(BJ)": 11.46}}]}, "structures": {"about": "Positions in Å of the reacting groups and the atoms that hold them, with the vacuum along +z. The slab is periodic in its plane, so two bonded atoms may be printed a cell apart. The minima and saddles are r²SCAN+rVV10's.", "the path's start": "P2 3.86 1.13 15.18; P3 7.65 1.15 15.18; Ga5 5.75 2.59 15.07; P8 3.86 6.81 14.84; Ga10 1.74 7.81 14.54; Ga11 5.97 7.83 14.54; P17 5.78 3.94 13.09; Ga20 3.88 5.29 12.95; H73 5.72 3.60 16.26; H74 3.87 5.94 15.95", "the saddle": "P2 3.82 1.19 15.18; P3 7.56 1.32 15.23; Ga5 5.61 2.69 14.87; P8 3.97 6.52 15.00; Ga10 1.89 7.63 14.60; Ga11 5.92 7.71 14.54; P17 5.78 4.00 12.94; Ga20 3.88 5.33 12.92; H73 5.11 4.11 15.81; H74 4.54 5.08 15.66", "the path's end": "P2 3.83 1.14 15.17; P3 7.68 1.15 15.17; Ga5 5.75 2.30 14.60; P8 3.85 6.57 15.16; Ga10 1.93 7.70 14.56; Ga11 5.77 7.71 14.55; P17 5.77 4.02 13.04; Ga20 3.85 5.38 13.10; H73 5.94 3.54 16.86; H74 5.52 4.07 16.54"}, "notes_on_the_results": {"doubts": ["DFT gives the path's end an imaginary vibration, of 229i cm⁻¹, so it may be no true minimum."]}, "run_times": ["relaxations with the learned potential PET-MAD and D3(BJ) (74 atoms): 35 s on 8 vCPUs (Intel Xeon).", "search for the step's paths with the learned potential PET-MAD and D3(BJ) (74 atoms): 346 s on 16 vCPUs (AMD EPYC).", "r²SCAN+rVV10 relaxation in VASP, with the learned potential PET-MAD choosing the steps, 3 runs (72 to 74 atoms): 604 to 897 s each on 32 vCPUs (AMD EPYC, Intel Xeon).", "r²SCAN+rVV10 single point in VASP, after a rough start in RPBE, 7 runs (72 to 74 atoms): 294 to 1,070 s each on 32 vCPUs (AMD EPYC, Intel Xeon).", "r²SCAN+rVV10 search for saddles and their ends in VASP, with the learned potential PET-MAD choosing the steps (74 atoms): 3,667 s on 32 vCPUs (AMD EPYC).", "r²SCAN+rVV10 relaxation of a molecule in VASP, with the learned potential PET-MAD choosing the steps (2 atoms): 61 s on 8 vCPUs (Intel Xeon).", "r²SCAN+rVV10 single point of a molecule in VASP, after a rough start in RPBE (2 atoms): 66 s on 8 vCPUs (Intel Xeon).", "rev-vdW-DF2 single point of a molecule in VASP, after a rough start in RPBE (2 atoms): 35 s on 8 vCPUs (Intel Xeon).", "RPBE single point of a molecule in VASP, after a rough start in RPBE (2 atoms): 17 s on 8 vCPUs (Intel Xeon).", "HSE06-D3(BJ) single point of a molecule in VASP, after a rough start in RPBE (2 atoms): 16 s on 8 vCPUs (Intel Xeon).", "rev-vdW-DF2 single point in VASP, after a rough start in RPBE, 4 runs (72 to 74 atoms): 256 to 581 s each on 16 vCPUs (AMD EPYC).", "RPBE single point in VASP, after a rough start in RPBE, 4 runs (72 to 74 atoms): 196 to 246 s each on 16 vCPUs (AMD EPYC).", "HSE06-D3(BJ) single point in VASP, after a rough start in RPBE, 4 runs (72 to 74 atoms): 1,410 to 2,925 s each on 32 vCPUs (AMD EPYC).", "r²SCAN+rVV10 force constants by finite differences in VASP, 4 runs (72 to 74 atoms): 5,294 to 8,510 s each on 32 vCPUs (AMD EPYC, Intel Xeon).", "r²SCAN+rVV10 force constants by finite differences in VASP (2 atoms): 237 s on 8 vCPUs (Intel Xeon)."]}